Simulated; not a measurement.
{"formula": "Li3Fe2(PO4)3", "space_group": "R-3", "property": "band gap and magnetic moments under pressure", "method": {"name": "r²SCAN+U (U = 2.5 eV on Fe), from cells of slightly less and more volume with the shape and atoms relaxed, at 0 K", "program": "dft", "known_error": "In our tests of r²SCAN on nine mostly stiff crystals without moments, the gap's dE/d ln V was on average 1.0 eV from the measured one and its dE/dP 7 meV per GPa, though a soft crystal's error per GPa can be many times that, and those tests say nothing of a magnet's slopes."}, "notes": ["The remaining notes are on the crystal's structure and ground state.", "A real form can lie above another if it is made at high pressure or temperature. DFT can also misrank two forms, as r²SCAN puts rutile above anatase, and hcp Co above bcc.", "In our tests on oxides, the gap in r²SCAN with a U missed measured ones by 0.5 eV on average, and was about as often too wide as too narrow.", "r²SCAN+U can choose the wrong magnetic order, or give one to a crystal that really has none."], "caution": "The crystal's structure or ground state is in some doubt; see the notes after the results.", "structure": {"cell": {"a": 8.336, "c": 22.517}, "sites": [["Li", "18f", 0.0206, 0.3825, 0.2147], ["Fe", "6c", 0, 0, 0.151], ["Fe", "6c", 0, 0, 0.3537], ["P", "18f", -0.0004, 0.7086, 0.25], ["O", "18f", 0.0031, 0.1981, 0.6932], ["O", "18f", 0.0506, 0.8362, 0.5882], ["O", "18f", 0.0927, 0.8545, 0.1986], ["O", "18f", 0.0973, 0.8655, 0.8974]], "relaxed_in": "r²SCAN+U (U = 2.5 eV on Fe)", "starting_structure": "a measured one from the Crystallography Open Database"}, "values": {"gap_slope_with_pressure_meV_per_GPa": 14.4, "gap_slope_with_log_volume_eV": -1.44, "least_direct_gap_slope_with_log_volume_eV": -1.86, "log_moment_slope_with_log_volume": 0.01, "hydrostatic_bulk_modulus_GPa": 99.4}, "ground_state": {"method": "r²SCAN+U", "program": "dft", "energy_above_hull_meV_per_atom": 6, "band_gap_eV": 2.62, "magnetic_order": "ferrimagnetic"}, "notes_on_the_results": {"notes": ["With 2% less and more volume (steps of 0.02 in ln V), and the shape and atoms relaxed, in the same magnetic order, the pressure changes by +2.07 and −1.91 GPa, which is a bulk modulus of 99.4 GPa. Each 1% of volume changes a by 0.27% and c by 0.46%.", "The r²SCAN+U gap changes by +28 meV when squeezed and by −30 meV when stretched, so dE/d ln V is −1.44 eV and dE/dP is 14.4 meV per GPa.", "The least direct gap changes by +35 meV when squeezed and by −40 meV when stretched, so its dE/d ln V is −1.86 eV and its dE/dP is 18.7 meV per GPa.", "The integral of the spin density's size, which is 0.49 μB per atom, changes by −0.02% when squeezed and by +0.01% when stretched, so d ln m/d ln V is 0.01.", "The remaining notes are on the crystal's structure and ground state.", "The crystal lies 6 meV per atom above another structure of this formula, one from the Materials Project in space group P2_1/c.", "Its opposed Fe moments are equal, as in an antiferromagnet, and it counts as ferrimagnetic only because no symmetry relates their sites."]}, "run_times": {"this_property": ["r²SCAN+U relaxation in a fixed cell, 5 runs (40 atoms, 98 k-points, spin-polarised): from 27 s (2 steps) to 53 s (6 steps) on 16 vCPUs (AMD EPYC), summing to 3.6 min.", "r²SCAN+U single point with band energies, 3 runs (40 atoms, 98 k-points, spin-polarised): from 30 s to 48 s (both of those: bands at 36 k-points) on 16 vCPUs (AMD EPYC), summing to 2.0 min.", "Together these used 90 vCPU-minutes."]}}